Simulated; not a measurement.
{"formula": "Cd3P2", "space_group": "P4_2/nmc", "property": "relaxed structure and formation energy", "method": {"name": "r²SCAN", "program": "dft", "known_error": "On compounds other than oxides and halides in our tests, it missed measured formation enthalpies by 0.06 eV per atom and volumes by 1.6% on average. Its competing phases and elements may have used any of our builds. Put on one zero, their energies agreed within 0.13 meV per atom in nine of ten, but about one magnetic run in fifty ended in another state."}, "notes": ["A learned potential took the relaxation's first steps, and DFT finished it. No distortion of lower symmetry was looked for, except any that an order of spins or orbitals brings, so the crystal may be unstable against one.", "The hull is built from a list of measured and predicted phases of these elements, in the same method. Most of those were relaxed by a learned potential and then loosely by DFT, which in a few left the potential's cell as it was.", "A label such as Cd1 counts that element's sites, in the structure's order.", "The formation energy is relative to hcp Cd and black P (measured enthalpies usually start from red P or else from white P, which lies higher)."], "caution": "Some of these results are doubtful; see the notes after them.", "structure": {"origin_choice": 2, "cell": {"a": 8.788, "c": 12.341}, "sites": [["Cd", "8g", 0.25, 0.0398, 0.1325], ["Cd", "8g", 0.25, 0.5068, 0.3998], ["Cd", "8g", 0.25, 0.5355, 0.8511], ["P", "4c", 0.75, 0.25, 0.0073], ["P", "4d", 0.25, 0.25, 0.4906], ["P", "8f", 0.0075, 0.9925, 0.25]], "relaxed_in": "r²SCAN", "before_relaxation": {"source": "a calculated one from the Materials Project", "space_group": "P4_2/nmc", "origin_choice": 2, "cell": {"a": 8.803, "c": 12.35}, "sites": [["Cd", "8g", 0.25, 0.0389, 0.1323], ["Cd", "8g", 0.25, 0.5069, 0.4002], ["Cd", "8g", 0.25, 0.5353, 0.8505], ["P", "4c", 0.75, 0.25, 0.0078], ["P", "4d", 0.25, 0.25, 0.4909], ["P", "8f", 0.0075, 0.9925, 0.25]]}}, "values": {"formation_energy_eV_per_atom": -0.15, "energy_above_hull_meV_per_atom": 0, "cohesive_energy_eV_per_atom": 2.15, "band_gap_eV": 0.38, "gap_is_direct": true, "least_direct_gap_eV": 0.38, "density_g_per_cm3": 5.56, "volume_Å3_per_atom": 23.83, "magnetic_order": "none", "dimensions_of_bonding": 3, "is_polar": false, "nearest_neighbours_Å": {"Cd–P": 2.52}, "neighbours": {"Cd1": "4 P (1 at 2.54, 2 at 2.61 and 1 at 3.08 Å) [CdP₄ tetrahedron, uneven bonds, angles 100 to 120°]", "Cd2": "4 P (2 at 2.52 and 2 at 2.82 Å) [CdP₄ tetrahedron, uneven bonds, angles 98 to 122°]", "Cd3": "4 P (1 at 2.57, 2 at 2.61 and 1 at 3.04 Å) [CdP₄ tetrahedron, uneven bonds, angles 99 to 120°]", "P1": "6 Cd (2 at 2.52, 2 at 2.57 and 2 at 3.08 Å)", "P2": "6 Cd (2 at 2.52, 2 at 2.54 and 2 at 3.04 Å)", "P3": "6 Cd (4 at 2.61 and 2 at 2.82 Å)"}, "shortest_distances_of_other_pairs_Å": {"Cd–Cd": 3.32}, "lowest_mixture_of_other_formulas": [{"formula": "CdP2", "space_group": "P4_12_12", "share_of_atoms": 0.6, "formation_energy_eV_per_atom": -0.203, "structure_is_from": "the Materials Project"}, {"formula": "Cd", "share_of_atoms": 0.4}], "energy_above_that_mixture_meV_per_atom": -28}, "measured": ["The measured enthalpy of formation is −0.24 eV per atom, at 298 K, taken here to be of the form with space group P4_2/nmc (quoted by Stevanović et al., Physical Review B, 2012). Measured enthalpies take phosphorus as white or red, and white lies well above the black form that is calculated.", "A measured enthalpy of formation is usually for about 298 K, and from the elements in their standard states. It includes zero-point motion and the heat that the compound and its elements take up from 0 K, which a calculated formation energy leaves out.", "Measured: band gap 0.5 eV (tetragonal, approximate value).", "Measured: band gap 0.5 eV (bulk).", "Measured: band gap 0.55 eV (bulk).", "Measured: band gap 0.55 eV (tetragonal).", "Measured: band gap 0.53 eV (300 K).", "Measured: density 5.6 g/cm³ (300 K, X-ray).", "Measured: density 5.6 g/cm³ (tetragonal Zn3P2 type, X-ray).", "Measured: formation enthalpy -27.4 kcal/mol (298 K).", "Measured: formation enthalpy -27.4 kcal/mol, or -0.238 eV/atom (298 K).", "Measured on Cd3P2 (Pn-3m): volume 22.25 Å³/atom (diffraction)."], "notes_on_the_results": {"notes": ["With a gap as narrow as this crystal's, r²SCAN can put the wrong valley lowest, as it does in Ge.", "Through its 4 P, Cd1 shares edges with 4 Cd, and corners with 12 Cd (Cd–P–Cd 93 to 171°). Through its 4 P, Cd2 shares edges with 5 Cd, and corners with 10 Cd (Cd–P–Cd 108 to 165°). Through its 4 P, Cd3 shares edges with 3 Cd, and corners with 14 Cd (Cd–P–Cd 89 to 171°).", "Only estimates put some other structures of this formula higher, so one may still be lower. They rest partly on a stored DFT result in the DFT code's r²SCAN+rVV10, shifted by a fit to the scale of the DFT code's r²SCAN, and partly on a structure that a learned potential relaxed, and DFT didn't. The nearest are in space groups Ia-3 and Pn-3m, and are estimated to lie about 20 and 205 meV per atom higher.", "The relaxed crystal is itself among the listed phases, one from the Materials Project, and the Materials Project or the COD lists a sample in its space group.", "No moments survive from a start with parallel spins.", "The band gap is direct, at Γ.", "In r²SCAN, a gap as narrow as this crystal's is often half the real one, or less."]}, "run_times": {"relaxation_and_ground_state": ["The learned potential PET-MAD, first guess at the structure, which DFT may not use (40 atoms): 13 s on 4 vCPUs (AMD EPYC).", "r²SCAN single point, 4 runs (40 atoms): from 14 s (18 k-points, spin-polarised) to 52 s (64 k-points) on 16 vCPUs, summing to 97 s.", "r²SCAN single point (40 atoms, 18 k-points, light settings): 26 s on 4 vCPUs (AMD EPYC).", "r²SCAN relaxation (40 atoms, 36 k-points, 4 steps): 18 s on 16 vCPUs (AMD EPYC).", "r²SCAN single point with band energies, 3 runs (40 atoms, 36 k-points): from 19 s (bands at 3 k-points) to 46 s (bands at 33 k-points) on 16 vCPUs, summing to 95 s.", "Together these used 59 vCPU-minutes."]}}